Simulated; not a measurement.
{"formula": "LuFePoO6", "space_group": "P-31c", "property": "relaxed structure and formation energy", "method": {"name": "r²SCAN+U (U = 2.5 eV on Fe)", "program": "our DFT code", "known_error": "On oxides and halides with a U in our tests, it missed measured formation enthalpies by 0.03 eV per atom and volumes by 1% on average."}, "notes": ["DFT took every step of the relaxation. No distortion of lower symmetry was looked for, except any that an order of spins or orbitals brings, so the crystal may be unstable against one.", "The values with spin–orbit coupling rest on a further run, with no atom moved and the spins started along c. All the others leave it out. In our tests on six compounds, our DFT code and VASP differed by 0.01 eV per atom on average in the coupling's effect on the formation energy.", "The hull is built from a list of measured and predicted phases of these elements, in the same method. Most of those were relaxed by a learned potential and then loosely by DFT, which in a few left the potential's cell as it was.", "The energies of the metals with a U, and of O₂, F₂ and Cl₂, each have a shift that is fitted to measured formation enthalpies.", "The density takes Po's mass number as 209.", "Our list of phases has no other structure of this formula, so none was compared.", "Nearly all the compounds of Po from which the hull is built are copies of like elements' compounds, so a missing competing phase is likelier than usual.", "Polonium has no stable isotope, so this crystal is radioactive.", "Its gap is called direct or indirect in the zone of the magnetic cell, which is twice as large as the crystal's primitive cell and folds its bands.", "In our tests on oxides, the gap in r²SCAN with a U missed measured ones by 0.5 eV on average, and was about as often too wide as too narrow.", "r²SCAN+U can choose the wrong magnetic order, or give one to a crystal that really has none."], "structure": {"cell": {"a": 5.266, "c": 9.554}, "sites": [["Lu", "2b", 0, 0, 0], ["Fe", "2c", "1/3", "2/3", 0.25], ["Po", "2d", "2/3", "1/3", 0.25], ["O", "12i", -0.0021, 0.3506, 0.6342]], "relaxed_in": "r²SCAN+U (U = 2.5 eV on Fe)", "before_relaxation": {"source": "a guess, made by putting other elements into another crystal's structure, with its cell estimated from like compounds, by learned potentials and a fit to DFT's volumes", "left_out_as_compressed": true, "compared_with": "the relaxed cell, which is over 3% larger"}}, "values": {"formation_energy_eV_per_atom": -1.913, "energy_above_hull_meV_per_atom": 70, "band_gap_eV": 1.68, "gap_is_direct": false, "least_direct_gap_eV": 1.75, "density_g_per_cm3": 7.76, "volume_Å3_per_atom": 12.75, "magnetic_order": "antiferromagnetic", "kind_of_order_is_decided_in_this_method": true, "net_moment_μB_per_formula_unit": 0.0, "formation_energy_with_spin_orbit_eV_per_atom": -1.831, "band_gap_with_spin_orbit_eV": 1.71, "dimensions_of_bonding": 3, "is_polar": false, "nearest_neighbours_Å": {"Fe–O": 2.03, "Po–O": 2.04, "Lu–O": 2.25}, "neighbours": {"Lu": "6 O at 2.25 Å [LuO₆ octahedron]", "Fe": "6 O at 2.03 Å [FeO₆ octahedron, angles 84 to 93°]", "Po": "6 O at 2.04 Å [PoO₆ octahedron, angles 83 to 93°]", "O": "1 Fe at 2.03 Å, 1 Po at 2.04 Å and 1 Lu at 2.25 Å"}, "shortest_distances_of_other_pairs_Å": {"Fe–Po": 3.04, "Lu–Fe": 3.87, "Lu–Po": 3.87}, "lowest_mixture_of_other_formulas": [{"formula": "Lu6PoO12", "space_group": "R-3", "share_of_atoms": 0.352, "formation_energy_eV_per_atom": -3.354, "structure_is_by_analogy": true}, {"formula": "Fe2O3", "space_group": "R-3c", "share_of_atoms": 0.278, "formation_energy_eV_per_atom": -1.703, "structure_is_from": "the Materials Project"}, {"formula": "PoO2", "space_group": "Pbca", "share_of_atoms": 0.278, "formation_energy_eV_per_atom": -1.189, "structure_is_by_analogy": true}, {"formula": "O2", "share_of_atoms": 0.093}], "energy_above_that_mixture_meV_per_atom": 70}, "notes_on_the_results": {"notes": ["Through its 6 O, Lu shares corners with 6 Fe and 6 Po. Through its 6 O, Fe shares edges with 3 Po, and corners with 6 Lu. Through its 6 O, Po shares edges with 3 Fe, and corners with 6 Lu.", "The formation energy is relative to hcp Lu (ferromagnetic in r²SCAN, unlike the real metal; the moments lower that metal by about 25 meV per Lu atom), Fe's fitted energy, simple cubic Po and O₂'s fitted energy.", "The PoO₂ in the mixture lies 73 meV per atom below a measured form, which is in space group Fm-3m (COD 1534201).", "The relaxed crystal is itself among the listed phases, one built by analogy with a form of LaFeTeO₆.", "Occupations of the d shells' natural orbitals, out of 1 for each spin, with U = 2.5 eV on Fe: Fe, majority 1.00 × 2, 0.99 × 3 and minority 0.26 × 2, 0.08 × 3."]}, "run_times": {"relaxation_and_ground_state": ["Our DFT code, r²SCAN+U single point, 7 runs (18 atoms): from 11 s (48 k-points, light settings) to 38 s (96 k-points, spin-polarised, light settings) on 4 vCPUs (Intel Xeon), summing to 2.9 min.", "Our DFT code, r²SCAN+U single point, 7 runs (spin-polarised): from 11 s (36 atoms, 50 k-points, light settings) to 82 s (36 atoms, 96 k-points) on 16 vCPUs, summing to 3.4 min.", "Our DFT code, r²SCAN+U relaxation, 3 runs (18 atoms, spin-polarised): from 30 s (108 k-points, 2 steps) to 49 s (48 k-points, 8 steps) on 16 vCPUs, summing to 2.1 min.", "Our DFT code, r²SCAN+U search for the lowest filling of the orbitals (18 atoms, 12 k-points, spin-polarised, light settings): 21 s on 4 vCPUs (Intel Xeon).", "Our DFT code, r²SCAN+U single point with band energies, 4 runs (36 atoms, spin-polarised): from 27 s (16 k-points, bands at 13 k-points) to 2.7 min (96 k-points, bands at 47 k-points) on 16 vCPUs (Intel Xeon), summing to 6.5 min.", "Our DFT code, r²SCAN+U+SOC single point with band energies (36 atoms, 16 k-points, bands at 13 k-points): 6.5 min on 16 vCPUs (Intel Xeon).", "Together these used 5.1 vCPU-hours."]}}